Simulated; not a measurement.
{"material": "Gd₃Si₅ on diamond(001)", "family": "contacts to diamond", "design": {"semiconductor": "diamond", "face": "(001)", "contact": "Gd3Si5", "termination": null}, "name": "Gd₃Si₅ on diamond(001)", "semiconductor": "diamond", "semiconductor_face": "(001)", "contact": "Gd3Si5", "contact_structure": "AlB₂ type with ordered vacancies", "contact_space_group": "P-62m", "spin": "none, so any magnetic order is left out", "terminating_element": null, "segregated_element": null, "method": "Periodic cells of alternating semiconductor and contact, each with two interfaces and its own orientation of the contact, which takes the strain. The learned potential PET-MAD chose each cell's endings and arrangement. Our DFT code then relaxed all but the semiconductor's middle in r²SCAN (PAW, 480 eV). A barrier joins r²SCAN's Fermi level to the bulk's HSE06 band edges through the electrostatic potential in that middle, with spin–orbit coupling in the valence edge. It and the interface energy are means of the cell's two interfaces. The interface energy is against the bulk semiconductor and the strained contact, whose strain energy is the learned potential's, at the chemical potentials given, which are in the middle of any range that is left free, and against the pure element for any added atoms. That with no reservoir has each cell at the potentials that favour it least, of those that the two crystals allow. A relaxation has settled once its forces are under 0.12 eV/Å and the next step promises under 0.03 eV, or once they are under 0.35 eV/Å and two steps have gained under 0.03 eV.", "check_against_measurements": {"summary": "This method failed its comparison with measurements on such contacts. Against published hole barriers of 38 contacts on bare or terminated diamond, it was 0.62 eV off (root mean square), and 0.31 eV too high on average. The difference between two contacts or terminations was 0.66 eV off, which ties with the 0.67 eV of predicting none. Compounds and interface energies are unchecked. That comparison came before terminated faces were made to keep their order, and a rerun of most of those cases was no better. The calculated gap is 5.30 eV, against a measured 5.47 (as quoted by Baumann and Nemanich, Journal of Applied Physics 83, 2072, 1998). So these values are this method's, and aren't known to be a real contact's.", "properties": {}}, "known_limit": "Where our DFT code holds a lanthanide's 4f shell in the core, it uses pslibrary's PAW files with an added f projector. That projector was set by agreement with VASP, so a repeat in VASP isn't wholly independent.", "notes": ["with one cell, the barrier is that of the arrangement found, and another search could give a different one", "the 4f electrons of Gd are held in the core, as for a trivalent atom", "every interface is clean and at 0 K; the search lets the outer 3 to 4 Å of each crystal mix, which for a reactive metal can take up most or all of the contact, as that may be only 11 Å thick", "the search is short and can miss the lowest arrangement, and the barriers have no image lowering or band bending", "the k-mesh is shifted to leave out the zone's centre, so states at a band's very edge aren't sampled; a negative barrier means that the Fermi level lies in the band, and its size is rough", "VASP supplied the band edges' small steps from the k-mesh to the true extrema, and the spin–orbit shift", "the learned potential was given Y in place of Gd"], "electron_barrier_eV": 4.35, "hole_barrier_eV": 0.95, "hse06_band_gap_eV": 5.3, "interface_energy_J_per_m2": 3.81, "interface_energy_with_no_reservoir_J_per_m2": 3.94, "values_are": "means over the cells", "cells_without_a_result": 0, "barrier_standard_error_eV": 0.27, "barrier_standard_error_is": "from the difference between a cell's two interfaces", "chemical_potentials_against_the_elements_eV": {"C": 0.0, "Gd": -0.98, "Si": -0.59}, "cells": [{"contact_face": "(10-11)", "contact_strains_percent": [6.3, -0.4], "area_angstrom2": 50.7, "formula": "C153Gd11Si17", "electron_barrier_eV": 4.35, "hole_barrier_eV": 0.95, "interface_energy_J_per_m2": 3.81, "rough_electron_barriers_at_the_semiconductors_upper_and_lower_faces_from_the_field_in_its_middle_eV": [4.07, 4.62], "k_mesh": [4, 4, 1], "largest_force_eV_per_angstrom": 0.258, "relaxation_settled": true, "thickest_mixed_layer_angstrom": 0.0, "contact_atoms": 28, "contact_atoms_over_3.6_angstrom_from_the_semiconductors": 16, "structure_from_the_learned_potential": {"lattice_angstrom": [[-5.035, 5.035, 0.0], [-2.518, -7.553, 0.0], [1.331, -1.717, 29.552]], "species": ["Si", "Si", "Si", "Gd", "Gd", "Gd", "Si", "Si", "C", "C", "C", "C", "C", "C", "C", "C", "C", "C", "C", "C", "C", "C", "C", "C", "C", "C", "C", "C", "C", "C", "C", "C", "C", "C", "C", "C", "C", "C", "C", "C", "C", "C", "C", "C", "C", "C", "C", "C", "C", "C", "C", "C", "C", "C", "C", "C", "C", "C", "C", "C", "C", "C", "C", "C", "C", "C", "C", "C", "C", "C", "C", "C", "C", "C", "C", "C", "C", "C", "C", "C", "C", "C", "C", "C", "C", "C", "C", "C", "C", "C", "C", "C", "C", "C", "C", "C", "C", "C", "C", "C", "C", "C", "C", "C", "C", "C", "C", "C", "C", "C", "C", "C", "C", "C", "C", "C", "C", "C", "C", "C", "C", "C", "C", "C", "C", "C", "C", "C", "C", "C", "C", "C", "C", "C", "C", "C", "C", "C", "C", "C", "C", "C", "C", "C", "C", "C", "C", "C", "C", "C", "C", "C", "C", "C", "C", "C", "C", "C", "C", "C", "C", "Si", "Si", "Si", "Gd", "Gd", "Si", "Gd", "Si", "Gd", "Si", "Si", "Gd", "Si", "Si", "Gd", "Si", "Gd", "Si", "Si", "Gd"], "cartesian_positions_angstrom": [[-2.652, -0.45, -12.125], [-0.579, -1.617, -11.904], [-2.219, 1.609, -11.227], [-4.918, 1.257, -10.02], [-5.283, -3.689, -9.669], [-2.526, -1.344, -9.374], [-6.345, -1.047, -9.293], [-3.579, -6.091, -9.262], [-1.256, 0.065, -8.052], [-6.306, -2.51, -8.042], [-1.249, -2.995, -8.003], [-3.781, -2.974, -7.983], [-3.778, 2.119, -7.979], [-3.776, 0.42, -7.977], [-3.783, -4.684, -7.932], [-6.272, 0.378, -7.914], [-2.521, -7.553, -7.211], [-2.507, 0.068, -7.185], [-5.052, -2.59, -7.165], [-2.527, -2.645, -7.158], [-5.04, 2.409, -7.151], [-2.533, 2.506, -7.117], [-5.004, 0.082, -7.105], [-2.514, -4.953, -7.084], [-2.528, -1.268, -6.31], [-5.053, 3.745, -6.306], [-4.998, -1.253, -6.289], [-2.505, -6.287, -6.257], [-5.107, -3.798, -6.208], [-2.471, 1.267, -6.201], [-2.529, -3.782, -6.136], [-5.027, 1.254, -6.14], [-1.262, -1.268, -5.398], [-3.768, -1.26, -5.378], [-6.278, -1.263, -5.376], [-3.813, 3.77, -5.355], [-3.806, -3.782, -5.314], [-3.754, -6.296, -5.338], [-3.761, 1.26, -5.312], [-6.294, 1.256, -5.292], [-1.258, -0.008, -4.468], [-6.304, -2.521, -4.464], [-3.79, -2.516, -4.454], [-3.765, -0.006, -4.45], [-3.778, 2.52, -4.442], [-1.259, -2.512, -4.449], [-6.289, -0.013, -4.443], [-3.773, -5.042, -4.443], [-2.518, -5.036, -3.561], [-2.518, -2.518, -3.561], [-2.518, 0.0, -3.561], [-5.036, -2.518, -3.561], [-5.036, 0.0, -3.561], [-5.036, 2.518, -3.561], [-2.518, -7.553, -3.561], [-5.036, -5.036, -3.561], [-2.518, -3.777, -2.67], [-2.518, -1.259, -2.67], [-2.518, 1.259, -2.67], [-5.036, -1.259, -2.67], [-5.036, 1.259, -2.67], [-5.036, 3.777, -2.67], [-2.518, -6.294, -2.67], [-5.036, -3.777, -2.67], [-6.294, -1.259, -1.78], [-6.294, 1.259, -1.78], [-1.259, -1.259, -1.78], [-3.777, -3.777, -1.78], [-3.777, -1.259, -1.78], [-3.777, 1.259, -1.78], [-6.294, -3.777, -1.78], [-1.259, 1.259, -1.78], [-6.294, 0.0, -0.89], [-1.259, -2.518, -0.89], [-1.259, 0.0, -0.89], [-3.777, -2.518, -0.89], [-3.777, 0.0, -0.89], [-3.777, 2.518, -0.89], [-6.294, -2.518, -0.89], [-3.777, -5.036, -0.89], [-5.036, -2.518, 0.0], [-5.036, 0.0, 0.0], [-5.036, 2.518, 0.0], [-2.518, -5.036, 0.0], [-2.518, -2.518, 0.0], [-2.518, 0.0, 0.0], [-5.036, -5.036, 0.0], [-2.518, -7.553, 0.0], [-5.036, -1.259, 0.89], [-5.036, 1.259, 0.89], [-5.036, 3.777, 0.89], [-2.518, -3.777, 0.89], [-2.518, -1.259, 0.89], [-2.518, 1.259, 0.89], [-5.036, -3.777, 0.89], [-2.518, -6.294, 0.89], [-3.777, -3.777, 1.78], [-3.777, -1.259, 1.78], [-3.777, 1.259, 1.78], [-6.294, -1.259, 1.78], [-6.294, 1.259, 1.78], [-1.259, -1.259, 1.78], [-1.259, 1.259, 1.78], [-6.294, -3.777, 1.78], [-3.777, -2.518, 2.67], [-3.777, 0.0, 2.67], [-3.777, 2.518, 2.67], [-6.294, 0.0, 2.67], [-1.259, -2.518, 2.67], [-1.259, 0.0, 2.67], [-3.777, -5.036, 2.67], [-6.294, -2.518, 2.67], [-2.518, -5.036, 3.561], [-2.518, -2.518, 3.561], [-2.518, 0.0, 3.561], [-5.036, -2.518, 3.561], [-5.036, 0.0, 3.561], [-5.036, 2.518, 3.561], [-2.518, -7.553, 3.561], [-5.036, -5.036, 3.561], [-5.04, -1.261, 4.435], [-5.041, 1.261, 4.448], [-5.04, -3.779, 4.442], [-2.522, 1.264, 4.448], [-2.516, -1.273, 4.448], [-2.517, -3.787, 4.457], [-5.044, 3.789, 4.452], [-2.518, -6.283, 4.468], [-3.781, 1.264, 5.309], [-3.779, -1.283, 5.3], [-6.299, -3.748, 5.326], [-3.782, -3.804, 5.337], [-6.28, -1.242, 5.357], [-1.279, 1.254, 5.357], [-1.263, -1.267, 5.358], [-6.294, 1.272, 5.369], [-3.792, -0.016, 6.139], [-3.78, 2.554, 6.18], [-3.786, -2.568, 6.19], [-6.289, -2.487, 6.225], [-1.298, -0.008, 6.246], [-1.258, -2.51, 6.279], [-6.264, 0.019, 6.277], [-3.793, -5.053, 6.268], [-2.622, -0.022, 7.102], [-4.995, -2.532, 7.123], [-0.04, 0.018, 7.12], [-4.951, 0.016, 7.126], [-2.592, 2.526, 7.147], [-4.981, 2.539, 7.168], [-2.562, -2.528, 7.173], [-2.489, -5.012, 7.187], [-2.917, 1.24, 7.936], [-4.702, -1.269, 7.933], [-2.903, -1.265, 7.976], [-4.982, 3.839, 7.97], [-4.593, 1.252, 8.003], [-2.434, -3.771, 8.022], [-2.549, -6.301, 8.021], [-5.127, -3.774, 8.068], [-6.394, -3.575, 8.944], [-6.222, -1.634, 9.286], [-1.423, 1.246, 9.335], [-3.711, -3.981, 9.344], [-1.097, -2.472, 9.534], [-3.796, -0.161, 9.974], [-3.468, -2.737, 11.257], [-6.156, -3.689, 11.501], [-5.069, 1.277, 12.091], [-2.616, -5.294, 12.284], [-1.265, -0.494, 12.96], [-2.896, 1.391, 13.03], [-4.168, -1.291, 13.583], [-6.812, -2.589, 14.218], [-4.94, -4.202, 14.424], [-5.4, 2.2, 14.74], [-6.699, -0.486, 15.354], [-1.834, 0.743, 15.789], [-3.18, -2.385, 16.027], [-4.573, -0.404, 16.494], [-5.831, -3.039, 17.1]]}, "structure_relaxed_in_r2scan": {"lattice_angstrom": [[-5.035, 5.035, 0.0], [-2.518, -7.553, 0.0], [1.424, -1.571, 29.7]], "species": ["Si", "Si", "Si", "Gd", "Gd", "Gd", "Si", "Si", "C", "C", "C", "C", "C", "C", "C", "C", "C", "C", "C", "C", "C", "C", "C", "C", "C", "C", "C", "C", "C", "C", "C", "C", "C", "C", "C", "C", "C", "C", "C", "C", "C", "C", "C", "C", "C", "C", "C", "C", "C", "C", "C", "C", "C", "C", "C", "C", "C", "C", "C", "C", "C", "C", "C", "C", "C", "C", "C", "C", "C", "C", "C", "C", "C", "C", "C", "C", "C", "C", "C", "C", "C", "C", "C", "C", "C", "C", "C", "C", "C", "C", "C", "C", "C", "C", "C", "C", "C", "C", "C", "C", "C", "C", "C", "C", "C", "C", "C", "C", "C", "C", "C", "C", "C", "C", "C", "C", "C", "C", "C", "C", "C", "C", "C", "C", "C", "C", "C", "C", "C", "C", "C", "C", "C", "C", "C", "C", "C", "C", "C", "C", "C", "C", "C", "C", "C", "C", "C", "C", "C", "C", "C", "C", "C", "C", "C", "C", "C", "C", "C", "C", "C", "Si", "Si", "Si", "Gd", "Gd", "Si", "Gd", "Si", "Gd", "Si", "Si", "Gd", "Si", "Si", "Gd", "Si", "Gd", "Si", "Si", "Gd"], "cartesian_positions_angstrom": [[-2.556, -0.361, -12.165], [-0.55, -1.626, -11.941], [-2.216, 1.676, -11.251], [-4.912, 1.252, -9.99], [-5.329, -3.666, -9.714], [-2.506, -1.356, -9.42], [-6.332, -1.051, -9.301], [-3.588, -6.074, -9.246], [-1.263, 0.057, -8.047], [-6.314, -2.502, -8.027], [-1.247, -2.994, -8.002], [-3.782, -2.974, -7.985], [-3.764, 2.131, -7.976], [-3.772, 0.412, -7.973], [-3.783, -4.656, -7.921], [-6.285, 0.374, -7.912], [-2.527, -7.558, -7.194], [-2.505, 0.072, -7.16], [-5.052, -2.57, -7.164], [-2.518, -2.636, -7.151], [-5.033, 2.417, -7.155], [-2.533, 2.516, -7.104], [-5.009, 0.076, -7.11], [-2.514, -4.958, -7.084], [-2.535, -1.27, -6.305], [-5.051, 3.74, -6.298], [-5.008, -1.252, -6.292], [-2.507, -6.283, -6.256], [-5.1, -3.786, -6.209], [-2.471, 1.274, -6.196], [-2.523, -3.78, -6.14], [-5.026, 1.256, -6.152], [-1.269, -1.269, -5.393], [-3.777, -1.264, -5.375], [-6.28, -1.258, -5.37], [-3.807, 3.768, -5.348], [-3.8, -3.776, -5.314], [-3.755, -6.289, -5.336], [-3.76, 1.265, -5.314], [-6.291, 1.261, -5.293], [-1.253, -0.006, -4.466], [-6.304, -2.52, -4.463], [-3.784, -2.515, -4.451], [-3.765, -0.003, -4.454], [-3.78, 2.518, -4.44], [-1.261, -2.512, -4.447], [-6.289, -0.005, -4.443], [-3.776, -5.036, -4.438], [-2.518, -5.036, -3.561], [-2.518, -2.518, -3.561], [-2.518, 0.0, -3.561], [-5.036, -2.518, -3.561], [-5.036, 0.0, -3.561], [-5.036, 2.518, -3.561], [-2.518, -7.553, -3.561], [-5.036, -5.036, -3.561], [-2.518, -3.777, -2.67], [-2.518, -1.259, -2.67], [-2.518, 1.259, -2.67], [-5.036, -1.259, -2.67], [-5.036, 1.259, -2.67], [-5.036, 3.777, -2.67], [-2.518, -6.294, -2.67], [-5.036, -3.777, -2.67], [-6.294, -1.259, -1.78], [-6.294, 1.259, -1.78], [-1.259, -1.259, -1.78], [-3.777, -3.777, -1.78], [-3.777, -1.259, -1.78], [-3.777, 1.259, -1.78], [-6.294, -3.777, -1.78], [-1.259, 1.259, -1.78], [-6.294, 0.0, -0.89], [-1.259, -2.518, -0.89], [-1.259, 0.0, -0.89], [-3.777, -2.518, -0.89], [-3.777, 0.0, -0.89], [-3.777, 2.518, -0.89], [-6.294, -2.518, -0.89], [-3.777, -5.036, -0.89], [-5.036, -2.518, 0.0], [-5.036, 0.0, 0.0], [-5.036, 2.518, 0.0], [-2.518, -5.036, 0.0], [-2.518, -2.518, 0.0], [-2.518, 0.0, 0.0], [-5.036, -5.036, 0.0], [-2.518, -7.553, 0.0], [-5.036, -1.259, 0.89], [-5.036, 1.259, 0.89], [-5.036, 3.777, 0.89], [-2.518, -3.777, 0.89], [-2.518, -1.259, 0.89], [-2.518, 1.259, 0.89], [-5.036, -3.777, 0.89], [-2.518, -6.294, 0.89], [-3.777, -3.777, 1.78], [-3.777, -1.259, 1.78], [-3.777, 1.259, 1.78], [-6.294, -1.259, 1.78], [-6.294, 1.259, 1.78], [-1.259, -1.259, 1.78], [-1.259, 1.259, 1.78], [-6.294, -3.777, 1.78], [-3.777, -2.518, 2.67], [-3.777, 0.0, 2.67], [-3.777, 2.518, 2.67], [-6.294, 0.0, 2.67], [-1.259, -2.518, 2.67], [-1.259, 0.0, 2.67], [-3.777, -5.036, 2.67], [-6.294, -2.518, 2.67], [-2.518, -5.036, 3.561], [-2.518, -2.518, 3.561], [-2.518, 0.0, 3.561], [-5.036, -2.518, 3.561], [-5.036, 0.0, 3.561], [-5.036, 2.518, 3.561], [-2.518, -7.553, 3.561], [-5.036, -5.036, 3.561], [-5.036, -1.26, 4.437], [-5.042, 1.266, 4.447], [-5.036, -3.778, 4.439], [-2.516, 1.261, 4.446], [-2.518, -1.269, 4.448], [-2.517, -3.786, 4.458], [-5.04, 3.784, 4.452], [-2.521, -6.29, 4.464], [-3.781, 1.267, 5.308], [-3.78, -1.272, 5.31], [-6.291, -3.758, 5.327], [-3.781, -3.804, 5.337], [-6.282, -1.242, 5.351], [-1.272, 1.254, 5.367], [-1.264, -1.264, 5.365], [-6.292, 1.263, 5.373], [-3.775, -0.005, 6.156], [-3.764, 2.548, 6.178], [-3.787, -2.562, 6.183], [-6.282, -2.488, 6.217], [-1.294, -0.012, 6.259], [-1.252, -2.515, 6.278], [-6.261, 0.012, 6.28], [-3.79, -5.051, 6.267], [-2.609, -0.017, 7.121], [-4.995, -2.53, 7.118], [-0.017, 0.014, 7.121], [-4.945, 0.008, 7.132], [-2.578, 2.518, 7.142], [-4.968, 2.529, 7.158], [-2.572, -2.527, 7.158], [-2.498, -5.031, 7.188], [-2.906, 1.251, 7.952], [-4.679, -1.277, 7.95], [-2.913, -1.267, 7.984], [-4.881, 3.833, 7.939], [-4.603, 1.254, 8.003], [-2.542, -3.771, 8.005], [-2.531, -6.311, 8.029], [-5.113, -3.775, 8.013], [-6.383, -3.581, 9.005], [-6.199, -1.612, 9.312], [-1.405, 1.234, 9.335], [-3.744, -3.97, 9.425], [-1.097, -2.46, 9.567], [-3.784, -0.098, 10.037], [-3.451, -2.7, 11.305], [-6.168, -3.673, 11.56], [-5.153, 1.258, 12.169], [-2.648, -5.358, 12.168], [-1.329, -0.416, 13.027], [-2.958, 1.425, 13.062], [-4.153, -1.31, 13.71], [-6.834, -2.498, 14.257], [-5.049, -4.176, 14.443], [-5.361, 2.262, 14.848], [-6.644, -0.435, 15.459], [-1.827, 0.809, 15.876], [-3.043, -2.06, 16.245], [-4.565, -0.26, 16.673], [-5.792, -2.904, 17.184]]}}], "notes_on_the_results": {"notes": ["the search could add or remove atoms at the chemical potentials given, as if from a reservoir, and the interface energy includes what that gained; had the two crystals been their only source, with pure elements left over, the same cells would give 3.94 J/m², or less if those elements reacted in turn"]}, "run_times": ["structure search with the learned potential PET-MAD (181 atoms): 1,214 s on 16 vCPUs (AMD EPYC).", "r²SCAN relaxation in our DFT code (181 atoms): 249 s on 16 vCPUs (AMD EPYC).", "r²SCAN single point in our DFT code (181 atoms): 239 s on 16 vCPUs (AMD EPYC)."]}